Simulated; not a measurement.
{"formula": "Na2SnSiS4", "space_group": "Pmn2_1", "property": "Bader charges", "method": {"name": "r²SCAN+rVV10, with Bader's analysis of the density", "program": "our DFT code", "known_error": "In our tests on over 100 crystals, our DFT code's and VASP's mean charges of an element differed by 0.01 e in the median, and by about 0.3 e at most, in perchlorates, where our DFT code's match a calculation with all the electrons."}, "notes": ["Sites are numbered by element in the order of the structure's list, and are given only where an element's atoms differ by 0.05 e or more.", "A Bader charge is not an oxidation state: in a salt it's usually smaller, and in an alloy it also counts how the atoms share the space.", "Our own script averages the atoms' charges, and gives any maximum of the density on a bond between two like atoms of a non-metal or metalloid to those atoms.", "The values leave out spin–orbit coupling.", "The remaining notes are on the crystal's structure and ground state.", "The gap in r²SCAN+rVV10 is typically 20 to 30% too narrow, by our tests."], "values": {"mean_charges_e": {"Na": 0.86, "Sn": 1.03, "Si": 2.68, "S": -1.36}, "charges_of_unlike_sites_e": {"S1": -1.28, "S2": -1.32, "S3": -1.41}, "mean_basin_volumes_Å3": {"Na": 9.6, "Sn": 28.6, "Si": 5.9, "S": 34.5}}, "structure": {"cell": {"a": 9.347, "b": 7.005, "c": 5.858}, "sites": [["Na", "4b", 0.2399, 0.1793, 0], ["Sn", "2a", 0, 0.7337, 0.014], ["Si", "2a", 0, 0.3557, 0.5624], ["S", "2a", 0, 0.3843, 0.9288], ["S", "2a", 0, 0.6483, 0.4495], ["S", "4b", 0.1895, 0.2064, 0.4769]], "relaxed_in": "r²SCAN+rVV10", "starting_structure": "a calculated one from the Alexandria database"}, "ground_state": {"method": "r²SCAN+rVV10", "program": "our DFT code", "energy_above_hull_meV_per_atom": 47, "magnetic_order": "none"}, "run_times": {"this_property": ["Our DFT code, r²SCAN+rVV10 single point with Bader charges (16 atoms, 96 k-points): 68 s on 4 vCPUs (Intel Xeon)."]}}